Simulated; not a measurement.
{"property": "core-level binding energies and their shifts (XPS)", "surface": "bare cubic TaN(100), distorted", "species": "Hacac (acetylacetone (enol)), after a reaction on the surface. It is split into C5H7O (bonded to the surface's Ta) and OH (bonded to the surface's Ta). Within the adsorbate 1 C–O bond opened.", "structure_from": "r²SCAN+rVV10 in our DFT code relaxed it, after a search with a learned potential. That search was for the whole adsorbate and met this product on the way, so other products may lie lower, and the barrier to it wasn't calculated. In that functional it lies at -4.14 eV from the clean slab and the free adsorbate.", "series": ["Core levels of the products of the adsorption of the β-diketones on bare cubic TaN(100), distorted, changing the end groups", "Core levels of the products of the adsorption of Hacac on the bare (100) faces of cubic nitrides and carbides, changing the compound"], "slab": "The slab was cut from the bulk crystal, with 3 atomic layers. The lowest is held at the bulk's places. The best arrangements from annealing with the learned potential PET-MAD-S were at most 0.01 eV lower in DFT. Here its cell has 48 Ta, 48 N, 5 C, 2 O and 8 H in all, on 1.54 nm², which makes 0.65 of the added species per nm². Real cubic TaN has vacancies. This perfect, thin slab distorts, which lifts one top N in four and lowers the energy by about 0.17 eV for each top Ta. That pattern is this cell's, not a measured one, and an adsorbate can change it. The clean face is metastable, as a rearranged form of a slab of 64 atoms lies about 0.9 eV lower in r²SCAN+rVV10.", "definition": "A binding energy is the energy that takes one electron out of that atom's core shell, with the other electrons relaxed and the nuclei held, as in the main line of an X-ray photoelectron spectrum (XPS). It counts from the Fermi level. For a shift from a gas, the clean face's work function is added. A shift is this line less the other, so that a positive one is a higher binding energy. Its initial-state part is the change in the depth of the shell's Kohn–Sham level without a hole, and its final-state part is the rest, which is negative where the hole is better screened. Satellites, multiplets and vibrations are left out.", "method": "Plane-wave PAW DFT in VASP 6.6.1, in r²SCAN, RPBE and PBEsol, all on that one structure, with a cutoff of 450 eV, real-space projectors, Gaussian smearing of 0.15 eV, a Γ-centred 3×3 mesh, and the Coulomb kernel cut off across the vacuum. The PAW files are Ta_pv, N_GW, C, O and H. Each energy is the difference of two self-consistent total energies, with and without the hole (ΔSCF). The hole is spherical and has no spin, and the rest of the core is frozen. The runs have no spin. The electron goes to the Fermi level. Our own classical correction, for a charge and its mirror image with the calculated dipole, takes out the repulsion of the hole's periodic images. Charges are Bader's, from critic2, and count the hole's own. They're only a rough guide to a shift, since a hole makes its atom's basin swell, and the border between two atoms of one element moves easily. So a species' gain of Bader electrons overstates what the hole draws from the slab, most of all where its atom is bonded to the surface. A bond here is a distance within about 0.4 Å of the sum of two covalent radii.", "scale": "The calculation gives only differences, so each functional is made to match one measured line of each element, which no shift depends on: O 1s at 539.9 eV in H2O gas (as given by Ozaki et al., 2016); C 1s at 290.84 eV in CH4 gas (as given by Wang and Chong, 2025); Ta 4f7/2 at 21.6 eV from the Fermi level in tantalum (as given by the X-Ray Data Booklet); N 1s at 405.52 eV in NH3 gas (as given by Jana and Herbert, 2023).", "known_errors": "Our lab check was on faces of metals, clean and with atoms or small molecules. r²SCAN missed 19 measured shifts of the substrate's own top atoms by 0.07 eV on average, or 20% of their mean size (RPBE by 0.06 eV and PBEsol by 0.06 eV), and by 0.1 at most, and had the right sign in 15 of the 15 of 0.2 eV or more. It missed 34 binding energies by 0.20 eV on average, or 0.05% (RPBE by 0.26 eV and PBEsol by 0.27 eV), and by 0.7 at most. In a change of those from one species or surface to another it missed by 0.29 eV, or 23% of the changes' mean size. That met our own marks. It had no case like this one, with such a species on this sort of substrate, so these values' errors may be larger. The scale of Ta is set in a metallic crystal, and carries over to other materials less well. On such scales r²SCAN's binding energies of gases were off from measurements by -0.1 to +0.1 eV for Sn, -1.2 to -0.3 eV for Ti, -1.1 to -0.3 eV for Cr, +0.3 to +0.4 eV for Fe and +0.2 to +0.9 eV for Co (at most 0.3%), and no other element was tested. A distance between such a line and another element's has that error too, and shifts between like compounds should be surer. On the molecules by which we chose the PAW files, r²SCAN's shifts differed on average from those of all-electron PySCF, whose whole core relaxes, by 0.03 eV for O (2%; 8 molecules; 0.05 eV in the final-state part alone), 0.05 eV for C (1%; 10 molecules; 0.03 eV in the final-state part alone), 0.19 eV for Ta (6%; 3 molecules; 0.07 eV in the final-state part alone) and 0.04 eV for N (1%; 8 molecules; 0.02 eV in the final-state part alone). In tests on Al, Cu or Ru, a line moved by 0.02 eV on average and 0.07 at most with the holes twice as far apart, at the same coverage (6 holes, in PBEsol); by 0.01 eV on average and 0.02 at most with a finer k-mesh (6 holes, in PBEsol); by 0.04 eV on average and 0.14 at most with a cutoff of 600 eV and exact projectors (6 holes, in r²SCAN). At the top of a tall species the holes' distance moved one by 0.11 eV. No thicker slab of a metal was tested. No shift of a surface species from a free molecule was checked against measurements, and such a one also has the error of the face's vacuum level. The lines are for this coverage, and include the field of the species in the other cells. In three PBEsol tests outside metals, a quarter of the coverage moved a line by 0.14 to 0.37 eV, or 14 to 27% of the species' change to the vacuum level. A line also depends on its structure: bonds 0.02 Å shorter moved one molecule's Hf 4f by 0.22 eV.", "substrate": {"about": "Its own lines are of a hole in a supercell of 128 atoms of the bulk crystal, at the slab's calculated lattice. The scales' crystals have lattices of their own, so even a pure metal's line can differ a little from the one that sets its scale.", "doubt": "Ta's levels in the clean slab's middle lie 0.8 eV higher than the bulk's, from the Fermi level in r²SCAN. So the slab is probably too thin, or too distorted, and its lines and shifts may be off by as much.", "binding_energy_eV": {"Ta 4f7/2": {"r²SCAN": 24.02, "RPBE": 23.92, "PBEsol": 23.89}, "N 1s": {"r²SCAN": 398.42, "RPBE": 398.45, "PBEsol": 398.64}}, "clean_face's_work_function_eV": {"r²SCAN": 3.28, "RPBE": 3.18, "PBEsol": 3.49}, "work_function_with_the_species_in_r²SCAN_eV": 3.28}, "lines": [{"line": "O 1s", "atom": "O1", "which_is": "O in C5H7O, bonded to C, and to Ta of the surface", "atoms_like_it_with_itself": 1, "bond_lengths_ang": {"C": [1.3], "surface Ta": [2.01]}, "height_over_the_clean_face's_outermost_heavy_atom_ang": 1.5, "binding_energy_eV": {"r²SCAN": 531.54, "RPBE": 531.48, "PBEsol": 531.65}, "shifts": [{"from": "free Hacac's O bonded to C", "eV": {"r²SCAN": -2.4, "RPBE": -2.47, "PBEsol": -2.19}, "initial-state_part_in_r²SCAN_eV": 0.52, "final-state_part_in_r²SCAN_eV": -2.92}], "in_r²SCAN": {"bader_charge_without_and_with_the_hole_e": [-1.24, -0.77], "species'_gain_of_bader_electrons_with_the_hole": 0.8, "correction_for_the_hole's_images_already_included_eV": 0.0}}, {"line": "C 1s", "atom": "C2", "which_is": "C in C5H7O, bonded to 2 C, and to Ta of the surface", "atoms_like_it_with_itself": 1, "bond_lengths_ang": {"C": [1.4, 1.51], "surface Ta": [2.13]}, "height_over_the_clean_face's_outermost_heavy_atom_ang": 1.7, "binding_energy_eV": {"r²SCAN": 282.7, "RPBE": 282.74, "PBEsol": 282.98}, "shifts": [{"from": "free Hacac's C bonded to O and 2 C (the mean of 2 such atoms, at 292.87 eV in r²SCAN)", "eV": {"r²SCAN": -6.88, "RPBE": -6.71, "PBEsol": -6.38}, "initial-state_part_in_r²SCAN_eV": -2.69, "final-state_part_in_r²SCAN_eV": -4.19}], "in_r²SCAN": {"bader_charge_without_and_with_the_hole_e": [-0.38, -1.22], "species'_gain_of_bader_electrons_with_the_hole": 1.12, "correction_for_the_hole's_images_already_included_eV": 0.0}}, {"line": "O 1s", "atom": "O3", "which_is": "O in OH, bonded to H, and to Ta of the surface", "atoms_like_it_with_itself": 1, "bond_lengths_ang": {"H": [0.97], "surface Ta": [1.92]}, "height_over_the_clean_face's_outermost_heavy_atom_ang": 1.5, "binding_energy_eV": {"r²SCAN": 531.2, "RPBE": 531.15, "PBEsol": 531.19}, "shifts": [{"from": "free Hacac's O bonded to H and C", "eV": {"r²SCAN": -4.21, "RPBE": -4.24, "PBEsol": -4.04}, "initial-state_part_in_r²SCAN_eV": -1.46, "final-state_part_in_r²SCAN_eV": -2.75}], "in_r²SCAN": {"bader_charge_without_and_with_the_hole_e": [-1.21, -0.86], "species'_gain_of_bader_electrons_with_the_hole": 0.59, "correction_for_the_hole's_images_already_included_eV": 0.0}}, {"line": "C 1s", "atom": "C4", "which_is": "C in C5H7O, bonded to O and 2 C", "atoms_like_it_with_itself": 1, "bond_lengths_ang": {"O": [1.3], "C": [1.4, 1.5]}, "height_over_the_clean_face's_outermost_heavy_atom_ang": 2.5, "binding_energy_eV": {"r²SCAN": 285.12, "RPBE": 285.04, "PBEsol": 285.23}, "shifts": [{"from": "free Hacac's C bonded to O and 2 C (the mean of 2 such atoms, at 292.87 eV in r²SCAN)", "eV": {"r²SCAN": -4.47, "RPBE": -4.41, "PBEsol": -4.14}, "initial-state_part_in_r²SCAN_eV": -0.4, "final-state_part_in_r²SCAN_eV": -4.07}], "in_r²SCAN": {"bader_charge_without_and_with_the_hole_e": [0.64, -0.48], "species'_gain_of_bader_electrons_with_the_hole": 1.06, "correction_for_the_hole's_images_already_included_eV": 0.0}}, {"line": "C 1s", "atom": "C5", "which_is": "C in C5H7O, bonded to 3 H and C", "atoms_like_it_with_itself": 2, "bond_lengths_ang": {"H": [1.1, 1.1, 1.1], "C": [1.51]}, "height_over_the_clean_face's_outermost_heavy_atom_ang": 2.2, "binding_energy_eV": {"r²SCAN": 284.79, "RPBE": 284.75, "PBEsol": 284.71}, "shifts": [{"from": "free Hacac's C bonded to 3 H and C (the mean of 2 such atoms, at 291.05 eV in r²SCAN, which lie from 290.88 to 291.21)", "eV": {"r²SCAN": -2.97, "RPBE": -3.02, "PBEsol": -2.84}, "initial-state_part_in_r²SCAN_eV": -0.36, "final-state_part_in_r²SCAN_eV": -2.61}], "in_r²SCAN": {"bader_charge_without_and_with_the_hole_e": [-0.08, -1.11], "species'_gain_of_bader_electrons_with_the_hole": 0.7, "range_of_the_like_atoms'_initial-state_shifts_from_this_one_eV": [0.0, 0.1], "correction_for_the_hole's_images_already_included_eV": -0.01}}, {"line": "C 1s", "atom": "C6", "which_is": "C in C5H7O, bonded to H and 2 C", "atoms_like_it_with_itself": 1, "bond_lengths_ang": {"H": [1.09], "C": [1.4, 1.4]}, "height_over_the_clean_face's_outermost_heavy_atom_ang": 2.6, "binding_energy_eV": {"r²SCAN": 283.92, "RPBE": 283.87, "PBEsol": 283.98}, "shifts": [{"from": "free Hacac's C bonded to H and 2 C", "eV": {"r²SCAN": -2.94, "RPBE": -3.0, "PBEsol": -2.77}, "initial-state_part_in_r²SCAN_eV": -0.07, "final-state_part_in_r²SCAN_eV": -2.87}], "in_r²SCAN": {"bader_charge_without_and_with_the_hole_e": [-0.04, -1.24], "species'_gain_of_bader_electrons_with_the_hole": 0.88, "correction_for_the_hole's_images_already_included_eV": -0.01}}, {"line": "Ta 4f7/2", "atom": "Ta7", "which_is": "surface Ta bonded to 5 N, and to O of the species", "atoms_like_it_with_itself": 2, "bond_lengths_ang": {"N": [2.11, 2.22, 2.28, 2.3, 2.33], "species O": [2.01]}, "height_over_the_clean_face's_outermost_heavy_atom_ang": -0.5, "binding_energy_eV": {"r²SCAN": 24.12, "RPBE": 23.94, "PBEsol": 23.9}, "shifts": [{"from": "the substrate's own line", "eV": {"r²SCAN": 0.1, "RPBE": 0.03, "PBEsol": 0.01}, "initial-state_part_in_r²SCAN_eV": -0.07, "final-state_part_in_r²SCAN_eV": 0.17}], "in_r²SCAN": {"bader_charge_without_and_with_the_hole_e": [2.06, 1.58], "range_of_the_like_atoms'_initial-state_shifts_from_this_one_eV": [0.0, 0.26], "correction_for_the_hole's_images_already_included_eV": 0.0}}, {"line": "Ta 4f7/2", "atom": "Ta8", "which_is": "surface Ta bonded to 5 N, and to C of the species", "atoms_like_it_with_itself": 1, "bond_lengths_ang": {"N": [2.23, 2.23, 2.28, 2.29, 2.42], "species C": [2.13]}, "height_over_the_clean_face's_outermost_heavy_atom_ang": -0.5, "binding_energy_eV": {"r²SCAN": 23.52, "RPBE": 23.38, "PBEsol": 23.34}, "shifts": [{"from": "the substrate's own line", "eV": {"r²SCAN": -0.5, "RPBE": -0.54, "PBEsol": -0.55}, "initial-state_part_in_r²SCAN_eV": -0.68, "final-state_part_in_r²SCAN_eV": 0.18}], "in_r²SCAN": {"bader_charge_without_and_with_the_hole_e": [1.88, 1.38], "correction_for_the_hole's_images_already_included_eV": 0.0}}], "agreement_of_the_functionals": {"shifts_whose_sign_they_agree_on": 7, "shifts_whose_sign_they_disagree_on": 0, "other_shifts_within_0.1_eV_of_zero_in_one_or_more": 1, "their_mean_span": "0.24 eV, or 8% of the shifts' mean size"}, "clean_face's_top_atoms'_binding_energies_in_r²SCAN_eV": ["Ta bonded to 5 N, 0.7 Å deep: 23.85"], "structure": {"about": "In Å, with z along the outward normal. The atoms with lines are numbered, and the rest of the species and the slab's nearest atoms follow.", "cell_ang": [[12.409, 0.0, 0.0], [0.0, 12.409, 0.0], [0.0, 0.0, 20.0]], "atoms": ["O1 0.00 0.00 0.00", "C2 -3.12 -0.17 0.20", "O3 -3.21 -3.20 0.03", "C4 -0.71 -0.14 1.07", "C5 -4.52 -0.22 0.78", "C6 -2.11 -0.22 1.17", "Ta7 -0.08 -0.12 -2.00", "Ta8 -3.01 -0.12 -1.93", "C 0.12 -0.18 2.32", "H 0.68 0.75 2.41", "H 0.85 -0.99 2.25", "H -0.48 -0.32 3.22", "H -2.44 -0.27 2.21", "H -4.54 -0.09 1.87", "H -5.16 0.56 0.35", "H -4.99 -1.18 0.55", "H -2.79 -2.51 0.56", "Ta -3.04 -3.08 -1.88", "N -1.45 -1.70 -1.69", "N -1.54 1.55 -1.93", "N 1.62 -1.63 -2.06", "N -4.70 -1.65 -2.07", "N -4.61 1.51 -2.03", "N 0.04 -0.27 -4.29", "N 1.58 1.52 -2.05", "N -2.94 0.04 -4.34", "Ta -6.29 0.04 -2.14", "Ta -1.62 -1.59 -3.95", "N -4.64 -4.73 -2.04", "Ta -1.33 1.47 -4.20", "N -1.54 -4.74 -1.91", "Ta -4.54 -1.48 -4.24", "Ta 1.37 1.47 -4.23", "Ta -0.02 -3.21 -2.18", "Ta -4.67 1.32 -4.24", "Ta -0.08 3.15 -2.17", "Ta 1.78 -1.62 -4.24", "N 4.67 1.49 -1.47", "Ta -2.93 3.17 -2.15", "Ta 3.26 0.01 -2.16"]}, "run_times": ["the ground state of a slab in VASP, in PBEsol and then RPBE and then r²SCAN (111 atoms): 3,167 s on 16 vCPUs (AMD EPYC).", "a core hole of a slab in VASP, in PBEsol and then RPBE and then r²SCAN, 8 runs (111 atoms): 2,609 to 3,564 s each on 16 vCPUs (AMD EPYC, Intel Xeon)."]}